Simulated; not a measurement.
{"formula": "AgCdInCl6", "space_group": "P-31c", "property": "electric field gradients and quadrupole couplings", "method": {"name": "r²SCAN+rVV10", "program": "dft", "known_error": "In our tests on 74 crystals, 83 quadrupole couplings of various elements lay typically 10% from the measured ones, and within 25% four times in five, though small ones can be far off."}, "notes": ["The gradients are for atoms at rest. Vzz is the tensor's principal value of largest size. A coupling is the size of eQVzz/h, for the isotope's tabulated quadrupole moment Q (Stone, IAEA, INDC(NDS)-0833, 2021).", "Spin–orbit coupling is left out, which can move the gradients at and beside In. In our tests it moved some heavy elements' by next to nothing, and Bi's in Bi₂Se₃ by over half.", "The remaining notes are on the crystal's structure and ground state.", "r²SCAN+rVV10 puts Cu's and Ag's filled d levels too high, so such a compound's gap is typically 1 to 2 eV too narrow, and can close."], "values": {"sites": {"Ag": {"Vzz_1e21_V_per_m2": -0.76, "asymmetry": 0.0}, "Cd": {"Vzz_1e21_V_per_m2": 1.3, "asymmetry": 0.0}, "In": {"Vzz_1e21_V_per_m2": 0.54, "asymmetry": 0.0, "isotope": "115In", "quadrupole_coupling_size_MHz": 10.0, "highest_NQR_line_MHz": 1.67}, "Cl": {"Vzz_1e21_V_per_m2": -11.9, "asymmetry": 0.6, "Vzz_axis": "at 86° to its shortest bond (to In)", "isotope": "35Cl", "quadrupole_coupling_size_MHz": 23.5, "highest_NQR_line_MHz": 12.4}}}, "structure": {"cell": {"a": 6.539, "c": 11.85}, "sites": [["Ag", "2b", 0, 0, 0], ["Cd", "2c", "1/3", "2/3", 0.25], ["In", "2d", "2/3", "1/3", 0.25], ["Cl", "12i", 0.011, 0.3548, 0.6275]], "relaxed_in": "r²SCAN+rVV10", "starting_structure": "a calculated one from the Alexandria database"}, "ground_state": {"method": "r²SCAN+rVV10", "program": "dft", "energy_above_hull_meV_per_atom": 5, "magnetic_order": "none"}, "notes_on_the_results": {"notes": ["By Löwdin's projections, Cl's p orbital along the axis of Vzz holds 1.95 electrons, and the two across it 1.79 each on average. These counts move charge from anions to cations, so they compare only between sites with like neighbours, and to about 0.03 electron. In our tests an imbalance of under 0.2 electron followed the gradient poorly."]}, "run_times": {"this_property": ["r²SCAN+rVV10 single point with electric field gradients (18 atoms, 144 k-points): 11 s on 16 vCPUs (Intel Xeon).", "r²SCAN+rVV10 single point (18 atoms, 144 k-points): 22 s on 16 vCPUs (Intel Xeon).", "Together these used 8.8 vCPU-minutes."]}}